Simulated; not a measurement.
{"subject": "wurtzite CdSe with Ga on 1.39% of the Cd sites (2.4×10²⁰ cm⁻³)", "series": ["Dopants on 1.39% of the Cd sites of wurtzite CdSe (2.4×10²⁰ cm⁻³)", "Ga on Cd in wurtzite CdSe"], "host": {"name": "wurtzite CdSe", "space_group": "P6_3mc", "conventional_vectors_ang": {"a": [2.158, 3.738, 0.0], "b": [2.158, -3.738, 0.0], "c": [0.0, 0.0, -7.043]}, "about": "Its lattice was relaxed beforehand in our DFT code, with r²SCAN+rVV10.", "conduction_edge_at": "Γ", "valence_edge_at": "Γ"}, "cell": {"about": "One neutral dopant in a periodic cell with the undoped lattice, so the dopants form an ordered array, all of them substitutional, with no pairs, clusters or compensating defects. It doesn't show whether so much can be dissolved, or how much of it would be active in a real sample. In particular, one neutral dopant can't form a negative DX centre by taking another's electron.", "formula": "Cd71Se72Ga", "nearest_dopants_apart_ang": 15.0, "vectors_ang": [[0.0, 14.952, 0.0], [-12.949, 7.476, 0.0], [0.0, 0.0, 21.129]]}, "structure": {"method": "r²SCAN in VASP 6.6.1 (our patched build), on a k-mesh of 3×3×3, through Γ, with our own optimiser. PBEsol first relaxed 6 starts with no symmetry in a cell of 72 atoms: the dopant on its site, with its neighbours moved out or in, with a bond broken in either of two ways, and shaken. r²SCAN then relaxed the lowest few there, each with the symmetry that it nearly had, and the best once more with no symmetry and a bond stretched. The lowest, and up to three others that might be lower at this concentration, were then relaxed in this cell. A form with less symmetry is taken only if it's lower by about 0.03 eV. In r²SCAN, a dopant whose valence differs from the replaced atom's began with a moment, and unless one is given lost it, or was lower without it. A hybrid's own relaxation, which wasn't run, might trap a carrier that this leaves free.", "site": "Cd site, beside 4 Se", "point_group": "3m", "keeps_the_site's_symmetry": true, "dopant's_move_ang": 0.0, "bonds_ang": ["Se 2.450", "Se 2.450", "Se 2.450", "Se 2.455"], "the_replaced_atom's_bonds_ang": ["Se 2.641", "Se 2.641", "Se 2.641", "Se 2.646"], "atoms_near_the_dopant_ang": ["Ga 0.000 0.000 0.000", "Se 0.000 2.312 -0.811", "Se -2.003 -1.156 -0.811", "Se 2.002 -1.156 -0.811", "Se 0.000 0.000 2.455"]}, "lattice_strain": {"method": "r²SCAN in VASP 6.6.1 (our patched build): the doped cell's stress, less the undoped cell's and corrected for the plane waves' cutoff and the forces left on its atoms, over the host's stiffness. This is the strain that would free the cell, to first order, averaged over the dopant's orientations. It includes the free carriers' own effect. The bands below are at the undoped lattice, and the gap's further change is the undoped host's under this strain, in r²SCAN.", "known_error": "Against measured lattices, for 17 dopants in Si, Ge, diamond, GaAs, GaSb and two oxides, the median error in the strain over the dopants' density was 0.25 Å³, or 9%, with every sign right, which passed our check. In those oxides, Nb's in SrTiO₃ was 1% too large, and Sn's in In₂O₃ 37% too small. It has no layered host.", "mean_linear_strain_percent": -0.013, "by_axis_percent": {"across c": -0.04, "along c": 0.042}, "linear_strain_over_the_dopants'_density_ang3": -0.52, "gap's_further_change_eV": -0.001}, "bands": {"method": "Each method is a self-consistent run in VASP 6.6.1 (our patched build) on the structure above, with a Gaussian smearing of 0.08 eV and no spin–orbit coupling. Our own script unfolds its orbitals by projecting them on the host's Bloch states. A doped cell's band edge is where most of the weight of the host's edge state has gone, so the dopant's own states may lie in the gap beyond it. Where the dopant splits degenerate states, an edge or valley is the mean of those that fold onto one k-point of the cell. Changes are from the same cell with no dopant, and an edge's own shift is against the mean potential at the cores of the host's atoms beyond the dopant's neighbours. A share on an atom is that of the weight within all the atoms' spheres. Carriers count as free where over half of their orbital (or 35%, if that gives a whole number of them) lies on the host's few states nearest the edge, or nearly all on its nearest dozen, and the edge itself holds some. Two filled orbitals that share one such state evenly count as one. The plane waves reach 430 eV, with the PAW files Cd_GW, Ga_d_GW and Se_GW. The undoped host's Fermi surface for that many carriers comes from fine k-meshes of its primitive cell, in the same method, at 0 K, and gives the rigid bands' values. The unfolded band's shift and slope at one pair of k-points then give the values with the dopant, and those with the same carriers in a uniform background in its place. Those points lie away from the array's Bragg planes, on HSE06's surface for the nearest of 0.5, 1, 2 or 3 carriers in the cell. An ordered array also slows an orbital just by mixing in the host's states that it folds nearby, as a random alloy wouldn't. So the slope is divided by that which the same mixture of up to 14 of the nearest would have in the rigid bands. The Fermi level and the edges keep the array's repulsion between those states, except among nearly level ones, whose mean is taken. The optical mass is ne²/ε₀ωp², with ωp unscreened, so a measured plasma edge lies lower by about √ε∞. It has no enhancement by phonons. None of these functionals has the carriers' dynamical screening, which narrows a real doped crystal's gap, and only the hybrid has part of their exchange. The absorption edge is the lowest vertical transition that the carriers don't block, whether or not it's allowed, with no excitons or band tails. The band that holds no carriers is taken to shift as its edge does. The array folds host states near the conduction edge onto each other, and the dopant's self-consistent potential mixes them. The scattering potential is the root-mean-square matrix element between those that first become nearly level, about 0.56 eV from the edge and 0.30 Å⁻¹ apart, times the cell's volume. Where a second band is nearly level at the same wavevector, the mean includes the element with it too, which may be zero by symmetry. In the Born approximation the rate of scattering between them goes as its square. It isn't a mobility, and says nothing of scattering between other states. It's left out where the dopant mixes them strongly with further levels.", "known_error": "The masses missed our check against measured plasma energies: for 10 pairs of host and dopant, HSE06's median error was 32%, and the meta-GGAs' 19 to 34%. In HSE06, Mo in In₂O₃ got no mass, and counts as a miss. P in Ge was within 1%, Sn in In₂O₃ about 10% too light, C in GaAs 45% too heavy, and Nb in SrTiO₃ 65% too light. Two labs' masses for Al in ZnO themselves differ by a factor of 1.8. The rise of the absorption edge, or of the Fermi level over the valence edge, missed our check: for 10 donors in oxides and GaN, HSE06's was always above the measured one, by a median of 0.24 eV, or 82%, and the meta-GGAs' by 0.23 to 0.29 eV. It had the right order in 39 of the 41 pairs of one lab's samples that differ by over 0.05 eV. The gap's narrowing by carriers missed our check: for Si in β-Ga₂O₃ and Zn in GaAs, HSE06 gave only about 12% of that inferred from measurements, and the meta-GGAs about 5%. In our tests on F in ZnO and Al in Si, a cutoff of 620 eV with finer grids moved the meta-GGAs' change of gap, Fermi level and mass by at most 1%. For Al in 54 atoms of Si, a finer k-mesh moved HSE06's by 3%, 1% and under 1%. The array's shape matters. For 147 dopants in two shapes of cell, scaled to one concentration, r²SCAN's change of gap differed by a median of 0.012 eV (28% of it), and for one in ten by over 0.04 eV, or more than its own size. Between two shapes of cell, for 120 donors and acceptors in r²SCAN, the dopant's effect on the Fermi level differed by a median of 0.006 eV (2% of its depth), and for one in ten by over 0.04 eV (9%). Its effect on the mass differed by under 4% of the mass for nine in ten.", "r²SCAN, a meta-GGA": {"k_mesh": "3×3×3, through Γ", "spin": "It was run without spin.", "outcome": "Each dopant gives 1 free electron to the host's conduction band, or 2.4×10²⁰ cm⁻³.", "undoped_gap_eV": 1.123, "gap_change_eV": -0.038, "conduction_edge": {"shift_eV": -0.062, "weight_kept_percent": 97, "on_the_dopant_percent": 2.2}, "valence_edge": {"shift_eV": -0.024, "weight_kept_percent": 98, "on_the_dopant_percent": 0.0, "split_between": [{"shift_eV": -0.255, "weight_percent": 7}, {"shift_eV": -0.005, "weight_percent": 91}]}, "free_electrons": {"with_the_dopant": {"fermi_level_above_the_conduction_edge_eV": 0.8, "fermi_level_above_the_valence_edge_eV": 1.885, "absorption_edge's_rise_eV": 0.852, "optical_mass_in_electron_masses": 0.267, "unscreened_plasma_energy_eV": 1.12}, "undoped_in_a_uniform_background": {"gap_change_eV": -0.007, "fermi_level_above_the_conduction_edge_eV": 0.815, "absorption_edge's_rise_eV": 0.898, "optical_mass_in_electron_masses": 0.26, "unscreened_plasma_energy_eV": 1.14}, "undoped_with_rigid_bands": {"fermi_level_above_the_conduction_edge_eV": 0.813, "absorption_edge's_rise_eV": 0.903, "optical_mass_in_electron_masses": 0.26, "optical_mass_by_axis": {"across c": 0.269, "along c": 0.242}, "unscreened_plasma_energy_eV": 1.14, "states_at_the_fermi_level_per_eV_cm3": 6.7e+20}, "rigid_bands'_change_with_spin_orbit_coupling": {"fermi_level's_depth_eV": 0.003, "optical_mass_percent": 0}}, "band_at_the_fermi_surface": {"slope_over_the_undoped_band's": 0.97, "with_only_the_seven_nearest_put_down_to_the_array": 0.97, "with_the_array's_own_slowing": 0.95, "weight_kept_percent": 92, "on_the_dopant_percent": 3.9, "mostly_in_its_shell": "s", "on_the_replaced_atom_when_undoped_percent": 0.7}, "scattering_potential_for_electrons_eV_ang3": 220.0}, "TASK, a meta-GGA made for band gaps": {"k_mesh": "3×3×3, through Γ", "spin": "It was run without spin.", "outcome": "Each dopant gives 1 free electron to the host's conduction band, or 2.4×10²⁰ cm⁻³.", "undoped_gap_eV": 2.103, "gap_change_eV": -0.065, "conduction_edge": {"shift_eV": -0.088, "weight_kept_percent": 95, "on_the_dopant_percent": 3.4}, "valence_edge": {"shift_eV": -0.023, "weight_kept_percent": 98, "on_the_dopant_percent": 0.0}, "free_electrons": {"with_the_dopant": {"fermi_level_above_the_conduction_edge_eV": 0.653, "fermi_level_above_the_valence_edge_eV": 2.692, "absorption_edge's_rise_eV": 0.679, "optical_mass_in_electron_masses": 0.292, "unscreened_plasma_energy_eV": 1.07}, "undoped_in_a_uniform_background": {"gap_change_eV": -0.021, "fermi_level_above_the_conduction_edge_eV": 0.687, "absorption_edge's_rise_eV": 0.755, "optical_mass_in_electron_masses": 0.273, "unscreened_plasma_energy_eV": 1.11}, "undoped_with_rigid_bands": {"fermi_level_above_the_conduction_edge_eV": 0.683, "absorption_edge's_rise_eV": 0.773, "optical_mass_in_electron_masses": 0.274, "optical_mass_by_axis": {"across c": 0.287, "along c": 0.251}, "unscreened_plasma_energy_eV": 1.11, "states_at_the_fermi_level_per_eV_cm3": 7.1e+20}}, "band_at_the_fermi_surface": {"slope_over_the_undoped_band's": 0.94, "with_only_the_seven_nearest_put_down_to_the_array": 0.93, "with_the_array's_own_slowing": 0.88, "weight_kept_percent": 83, "on_the_dopant_percent": 8.0, "mostly_in_its_shell": "s", "on_the_replaced_atom_when_undoped_percent": 0.7}, "scattering_potential_for_electrons_eV_ang3": 330.0}, "LAK, a meta-GGA made for gaps and bonding": {"k_mesh": "3×3×3, through Γ", "spin": "It was run without spin.", "outcome": "Each dopant gives 1 free electron to the host's conduction band, or 2.4×10²⁰ cm⁻³.", "undoped_gap_eV": 1.471, "gap_change_eV": -0.038, "conduction_edge": {"shift_eV": -0.061, "weight_kept_percent": 97, "on_the_dopant_percent": 2.4}, "valence_edge": {"shift_eV": -0.023, "weight_kept_percent": 98, "on_the_dopant_percent": 0.0, "split_between": [{"shift_eV": -0.251, "weight_percent": 8}, {"shift_eV": -0.003, "weight_percent": 90}]}, "free_electrons": {"with_the_dopant": {"fermi_level_above_the_conduction_edge_eV": 0.726, "fermi_level_above_the_valence_edge_eV": 2.158, "absorption_edge's_rise_eV": 0.776, "optical_mass_in_electron_masses": 0.275, "unscreened_plasma_energy_eV": 1.11}, "undoped_in_a_uniform_background": {"gap_change_eV": -0.001, "fermi_level_above_the_conduction_edge_eV": 0.74, "absorption_edge's_rise_eV": 0.828, "optical_mass_in_electron_masses": 0.268, "unscreened_plasma_energy_eV": 1.12}, "undoped_with_rigid_bands": {"fermi_level_above_the_conduction_edge_eV": 0.74, "absorption_edge's_rise_eV": 0.828, "optical_mass_in_electron_masses": 0.268, "optical_mass_by_axis": {"across c": 0.277, "along c": 0.251}, "unscreened_plasma_energy_eV": 1.12, "states_at_the_fermi_level_per_eV_cm3": 6.9e+20}}, "band_at_the_fermi_surface": {"slope_over_the_undoped_band's": 0.97, "with_only_the_seven_nearest_put_down_to_the_array": 0.97, "with_the_array's_own_slowing": 0.95, "weight_kept_percent": 92, "on_the_dopant_percent": 4.4, "mostly_in_its_shell": "s", "on_the_replaced_atom_when_undoped_percent": 0.7}, "scattering_potential_for_electrons_eV_ang3": 250.0}, "no_result": {"HSE06": "It wasn't run in this cell."}, "agreement": "The methods agree on the number of free carriers. At the undoped lattice the gap narrows in r²SCAN, TASK and LAK. Against the rigid bands', the optical mass changes by no more than 8% in r²SCAN, TASK and LAK."}, "run_times": ["PBEsol relaxation of a doped cell in VASP, 6 runs (72 atoms): 227 to 796 s each on 16 vCPUs (AMD EPYC, Intel Xeon).", "r²SCAN relaxation of a doped cell in VASP, 5 runs (72 to 144 atoms): 1,896 to 12,360 s each on 32 vCPUs (AMD EPYC, Intel Xeon).", "r²SCAN bands of the doped cell in VASP (144 atoms): 6,917 s on 32 vCPUs (AMD EPYC).", "r²SCAN bands of the undoped cell in VASP (144 atoms): 6,027 s on 32 vCPUs (AMD EPYC).", "r²SCAN bands of the undoped cell with carriers in a uniform background in VASP (144 atoms): 5,357 s on 32 vCPUs (AMD EPYC).", "TASK bands of the doped cell in VASP (144 atoms): 5,789 s on 32 vCPUs (AMD EPYC).", "TASK bands of the undoped cell in VASP (144 atoms): 5,182 s on 32 vCPUs (AMD EPYC).", "TASK bands of the undoped cell with carriers in a uniform background in VASP (144 atoms): 4,856 s on 32 vCPUs (Intel Xeon).", "LAK bands of the doped cell in VASP (144 atoms): 5,306 s on 32 vCPUs (AMD EPYC).", "LAK bands of the undoped cell in VASP (144 atoms): 4,599 s on 32 vCPUs (AMD EPYC).", "LAK bands of the undoped cell with carriers in a uniform background in VASP (144 atoms): 5,604 s on 32 vCPUs (AMD EPYC).", "r²SCAN stress of the doped cell in VASP (144 atoms): 9,747 s on 32 vCPUs (AMD EPYC).", "r²SCAN stress of the undoped cell in VASP (144 atoms): 9,052 s on 32 vCPUs (AMD EPYC)."]}